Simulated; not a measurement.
{"formula": "LiCeCuP2", "space_group": "P3m1", "property": "refractive index and optical absorption", "method": {"name": "r²SCAN by independent particles, moved to HSE06's gap, without excitons, local fields, phonons or spin–orbit coupling", "program": "dft", "known_error": "In our tests on 54 crystals with direct gaps over 1.2 eV, it missed the refractive index measured below the gap by 3% on average, while Abbe numbers were about a quarter too high, and absorption near the edge was often only half the measured."}, "notes": ["The onsets share the error of HSE06's gap. In our three tests on gaps that end in an empty f level, HSE06 without spin–orbit coupling lay 0 to 1.1 eV above the measured optical gap.", "The remaining notes are on the crystal's structure and ground state.", "r²SCAN leaves the 4f electron of trivalent Ce at the Fermi level, which can make an insulator a metal. A partly filled 4f shell has several states in r²SCAN, and a calculation can end in one that is up to 0.1 eV per atom above the lowest."], "caution": "Some of these results are doubtful; see the notes after them.", "values": {"refractive_index_at_long_wavelengths": 3.9, "electronic_permittivity": 15.2, "refractive_index_at_589_nm": 4.89, "refractive_index_at_589_nm_by_polarisation": {"across c": 4.75, "along c": 5.17}, "birefringence_at_long_wavelengths": 0.11, "birefringence_at_589_nm": 0.416, "abbe_number": null, "onset_of_direct_absorption_at_1_per_μm_eV": 1.5, "onset_above_band_gap_eV": 0.33, "onset_of_direct_absorption_at_10_per_μm_eV": 1.65, "direct_absorption_at_589_nm_per_μm": 39, "efficiency_of_an_ideal_solar_cell_0.5_μm_thick_by_direct_absorption_percent": 23.4}, "structure": {"cell": {"a": 4.027, "c": 6.456}, "sites": [["Li", "1a", 0, 0, 0], ["Ce", "1b", "1/3", "2/3", 0.382], ["Cu", "1c", "2/3", "1/3", 0.7494], ["P", "1a", 0, 0, 0.6312], ["P", "1c", "2/3", "1/3", 0.1252]], "relaxed_in": "r²SCAN", "starting_structure": "a calculated one, made by putting other elements into a structure from the Materials Project or the Crystallography Open Database and relaxing it with the learned potential PET-OMat"}, "ground_state": {"method": "r²SCAN", "program": "dft", "energy_above_hull_meV_per_atom": 33, "magnetic_order": "none"}, "notes_on_the_results": {"notes": ["Every transition is moved up by 0.83 eV, which makes the least direct gap 1.46 eV, as in HSE06. The band gap in HSE06 is 1.17 eV, and without phonons nothing is absorbed between the two.", "The transition across r²SCAN's least direct gap, at Γ, is forbidden or nearly so: its Kane energy 2|p|²/m is under 0.01 eV. The first transition at that point whose mean Kane energy is 1 eV or more lies 2.00 eV higher.", "The polarisations' onsets lie close together: their spread, from where one reaches 1 per μm to where all do, is 0.06 eV.", "Up to 8 eV, the mean ε₂, smoothed by 0.1 eV, has peaks of 30 at 2.5 eV and 9.3 at 5.5 eV.", "Light of 589 nm lies above the direct gap, so the index there is the real part of a complex one, which we haven't tested and which can change fast with the wavelength. The mean index doesn't rise from 656 nm to 486, where it is 5.38 and 3.75, so it has no Abbe number.", "Sunlight (AM1.5G) offers 41.4 mA/cm² above the band gap of 1.17 eV, of which a film 500 nm thick on a mirror, with no reflection at its front, absorbs 29.3 by direct transitions. With only the radiative loss of a perfect absorber with that gap, a film's efficiency would be 23.4%. That is as uncertain as the absorption near the edge.", "The shift exceeds the gap that it corrects, so the strength of the absorption near the edge is uncertain. r²SCAN misplaces the f levels of Ce, so the transitions from or to them are unreliable.", "Spin–orbit coupling, which is left out, narrows the band gap by 0.09 eV, and may move the onsets by as much.", "The remaining notes are on the crystal's structure and ground state.", "At its size, the gap in r²SCAN is typically 20 to 40% too narrow, by our tests, and can be under half the real one.", "Its Ce comes out tetravalent, with no moment, which is doubtful in a compound without N, O, F or Cl: in our tests Ce was trivalent in all 30 such compounds that had a gap and a measured structure, though most of their formulas ask for that. So the real crystal, if it exists, may have moments on Ce, and then a narrower gap or none, whatever the method's usual error."]}, "run_times": {"this_property": ["HSE06 single point with band energies (5 atoms, 240 k-points, bands at 3 k-points): 1.8 min on 16 vCPUs (Intel Xeon).", "r²SCAN single point with independent-particle optics (5 atoms, 450 k-points, 53 bands, k·p interpolation between the k-points): 24 s on 4 vCPUs (AMD EPYC).", "r²SCAN single point with independent-particle optics (5 atoms, 450 k-points, 1 k-point for the optics, 20 empty bands): 16 s on 4 vCPUs (AMD EPYC).", "Together these used 32 vCPU-minutes."]}}